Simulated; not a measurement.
{"formula": "Rh3AuB", "space_group": "R-3m", "property": "electric field gradients and quadrupole couplings", "method": {"name": "r²SCAN", "program": "dft", "known_error": "These runs use's own PAW data, which differ from the ground state's."}, "notes": ["The gradients are for atoms at rest. Vzz is the tensor's principal value of largest size. A coupling is the size of eQVzz/h, for the isotope's tabulated quadrupole moment Q (Stone, IAEA, INDC(NDS)-0833, 2021).", "Spin–orbit coupling is left out, which can move the gradients at and beside Au. In our tests it moved some heavy elements' by next to nothing, and Bi's in Bi₂Se₃ by over half."], "caution": "Some of these results are doubtful; see the notes after them.", "values": {"sites": {"Rh": {"Vzz_1e21_V_per_m2": -1.38, "asymmetry": 0.36}, "Au": {"Vzz_1e21_V_per_m2": 8.29, "asymmetry": 0.0, "Vzz_axis": "along c (towards a neighbouring Au)", "isotope": "197Au", "quadrupole_coupling_size_MHz": 110, "highest_NQR_line_MHz": 54.8}, "B": {"Vzz_1e21_V_per_m2": -0.43, "asymmetry": 0.0, "isotope": "11B", "quadrupole_coupling_size_MHz": 0.424, "highest_NQR_line_MHz": 0.212}}}, "structure": {"cell": {"a": 5.517, "c": 15.371}, "sites": [["Rh", "18h", 0.1656, 0.8344, 0.4237], ["Au", "6c", 0, 0, 0.0904], ["B", "6c", 0, 0, 0.3336]], "relaxed_in": "r²SCAN", "starting_structure": "a calculated one from the Alexandria database"}, "ground_state": {"method": "r²SCAN", "program": "dft", "energy_above_hull_meV_per_atom": 71, "magnetic_order": "none"}, "notes_on_the_results": {"notes": ["By Löwdin's projections in the DFT code, Au's d orbitals hold 9.63 electrons, and dxy + dx²−y² − (dxz + dyz)/2 − dz² is −0.09, with z along the axis of Vzz. These counts move charge from anions to cations, so they compare only between sites with like neighbours, and to about 0.03 electron. A positive imbalance makes Vzz more positive, but uneven p orbitals, which aren't counted, often outweigh it.", "The gradient at Au is less sure than the known error says. Those of linear gold(I) were 11 to 38% too small, and those of square-planar gold(III) up to 1.9 mm/s off, most of all where the measured one is near zero.", "At Rh and B, a coarser mesh of k-points may change the gradient by up to a quarter, or by 0.04 × 10²¹ V/m² where it is small."]}, "run_times": {"this_property": ["r²SCAN single point with electric field gradients (10 atoms, 15×15×15 k-mesh): 2.5 min on 4 vCPUs (Intel Xeon).", "r²SCAN single point with electric field gradients on a coarser k-mesh as a check (10 atoms, 12×12×12 k-mesh): 99 s on 4 vCPUs (Intel Xeon).", "r²SCAN single point (10 atoms, 9×9×9 k-mesh): 40 s on 4 vCPUs (Intel Xeon).", "Together these used 19 vCPU-minutes."]}}